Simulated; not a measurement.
{"material": "amorphous SiO₂/largely crystalline HfO₂ with an oxide layer of Mg, at 3.6×10¹⁴ cations/cm²", "family": "thinner and thicker dipole layers between amorphous silica and largely crystalline hafnia", "design": {"dopant": "Mg", "codopant": null, "share": 50, "cations": 4}, "added_cations_1e14_per_cm2": {"Mg": 3.63}, "method": "Learned potentials made this structure. NEP89 quenched the two films, and PET-MAD relaxed them, and then, with every mass set to 25 u, melted the middle of the stack at 5000 K, held it at 3200 K for 4.5 ps, cooled it to 1400 K in 9 ps and then to 100 K, and relaxed it. r²SCAN at 500 eV (PAW, Γ point, dipole correction) then relaxed it for up to 12 steps, towards 0.12 eV/Å. Atoms tagged 0 stayed where the potentials put them, and those tagged 2 moved as one body. The undoped stacks' and crystalline oxides' values were calculated beforehand in the DFT code, with the same PAW files. A threshold shift is the vacuum step of a blank, which is the same stack with a layer of HfO₂, less this stack's. The blank's layer has as many cations as this one. What HSE06 adds to the blank is taken from a blank with eight. No cell was tested for whether bonds still join the silica to the hafnia.", "check_against_measurements": "At this dose the method failed its check. With La, Al and Y, mean shifts from the blank were 0.165 V off, where predicting no shift gives 0.166, though the three came out in the measured order. From the stack with no layer, which wasn't the check's zero, they were 0.05 V off. The measured values were interpolated or scaled from other doses, and the other elements and quantities are unchecked at this one. Measured with Mg alone, in other stacks: −0.2 V (Ritzenthaler et al., ICICDT 2015) and −0.5 V (Sato et al., VLSI Symposium 2008), both at unknown doses.", "limits": "There is no silicon channel, gate metal or fixed charge, and the layer was put at the interface by hand. The potentials have no explicit long-range electrostatics. PET-MAD's energies favour large dipoles more than r²SCAN's do, so it probably exaggerates differences between layers. The slab's free faces can set its gap. The melt's height is fixed by an assumed volume for each oxide, which the added thickness mostly repeats.", "note": "This is one small glass. Its step scatters from glass to glass by 0.6 to 1.2 V, depending on the layer, so only the mean of many is a prediction. A state's shares are as the DFT code divides it among the atoms, and another division would give other shares.", "zero_of_the_shifts": "The blank only adds HfO₂ to HfO₂, which should shift nothing, yet its vacuum step lies 0.21 ± 0.05 V from that of the stack with no layer, for an unknown cause. So the zero of these shifts is unsure by about that much, and those from the blank were mostly more negative than the measured ones.", "threshold_shift_of_all_cells_V": {"mean": -0.235, "standard_error": 0.078, "cells": 127, "mean_from_the_stack_with_no_layer": -0.021}, "r2SCAN": {"vacuum_step_hafnia_less_silica_eV": 0.896, "slab_gap_eV": 3.468, "highest_filled_state_shares": {"O": 0.93, "Si": 0.0, "Hf": 0.06, "Mg": 0.0}, "lowest_empty_state_shares": {"O": 0.65, "Si": 0.32, "Hf": 0.0, "Mg": 0.03}, "threshold_shift_V": -1.818, "largest_force_left_eV_per_angstrom": 0.111, "dopants": {"Mg": {"effective_coordination_number": 4.03, "oxygen_bond_angstrom": 1.997, "share_of_its_oxygens_on_Si": 0.67, "share_of_its_oxygens_on_Hf": 0.6}}, "Si_O_Si_bridges": 42, "oxygens_on_one_Si": 12, "O_O_bonds": 0}, "structure_from_the_learned_potentials": {"cell_angstrom": [10.5, 10.5, 28.0], "elements": "O O Si Si Si O O O Si O O Si O O Si O Si O Si Si O O O O O Si O Si O O O O Si O Si Si O O Si O O O O Si O O O O O O Si O O Si O O O O O O Si O Si O Si Si O O O Si Si O O O O O O O Hf O O Hf O Hf O Hf Hf O Hf O Hf Hf O O Hf O O O Hf O O O O O O Hf O O Hf O O Hf O O Hf O Hf O Hf O Hf Hf Hf O Hf O Hf O O O Hf O O O O O O O O O Hf O O Hf O Mg Mg Mg Mg O O O", "tags": "11100011100110011011101000011110000000100010011110101111001111101011100022111121112122111221121122212221122111211111211112212211121212112211111211111111", "positions_angstrom": [[5.098, 8.636, 10.595], [0.205, 0.75, 10.223], [0.927, 6.627, 11.433], [5.177, 0.056, 7.15], [10.236, 8.836, 7.535], [8.065, 0.122, 8.849], [9.722, 3.861, 13.842], [2.23, 0.398, 12.796], [5.389, 1.198, 12.832], [1.141, 4.42, 7.929], [4.697, 5.555, 5.969], [0.291, 3.962, 12.579], [5.657, 0.163, 14.038], [2.021, 5.082, 5.564], [1.091, 3.98, 6.363], [1.892, 7.748, 11.92], [5.863, 9.76, 15.444], [6.965, 6.523, 7.112], [9.376, 10.315, 9.875], [4.808, 4.792, 9.784], [1.109, 6.2, 9.831], [5.476, 10.496, 8.713], [8.235, 6.803, 9.557], [4.266, 1.364, 6.75], [8.49, 2.088, 7.12], [3.159, 6.142, 6.095], [2.283, 10.496, 5.779], [4.717, 10.132, 10.163], [1.081, 5.395, 12.503], [2.34, 2.085, 10.819], [5.287, 6.163, 10.448], [9.384, 10.019, 6.74], [2.674, 8.983, 6.293], [4.204, 9.258, 6.87], [2.622, 1.268, 6.763], [8.585, 3.684, 6.776], [8.774, 4.814, 7.956], [2.877, 6.382, 7.682], [1.877, 0.826, 9.902], [6.706, 0.15, 6.543], [2.934, 7.616, 5.411], [1.292, 8.655, 7.124], [0.567, 0.563, 14.815], [8.154, 0.487, 7.271], [1.854, 2.555, 6.184], [8.706, 9.371, 11.037], [3.219, 4.677, 9.569], [4.079, 2.175, 12.912], [6.618, 2.333, 12.829], [9.471, 7.399, 7.343], [6.214, 3.861, 12.134], [7.084, 4.106, 6.185], [7.151, 7.492, 11.804], [2.554, 1.942, 12.419], [5.36, 0.551, 11.347], [5.184, 0.017, 16.728], [10.009, 3.853, 5.93], [5.543, 4.683, 8.333], [2.28, 8.97, 14.605], [9.767, 6.897, 11.492], [8.488, 7.742, 10.966], [5.213, 3.648, 10.866], [2.056, 0.098, 14.39], [2.164, 1.002, 8.322], [5.547, 7.375, 11.486], [2.068, 5.464, 8.745], [1.462, 2.909, 13.177], [3.076, 10.215, 10.168], [7.583, 4.482, 11.678], [8.352, 6.4, 7.975], [6.032, 5.204, 6.859], [10.206, 9.215, 9.116], [9.352, 3.296, 20.945], [1.846, 10.157, 20.326], [9.978, 1.834, 18.961], [8.718, 1.823, 15.183], [5.295, 8.255, 15.24], [4.805, 5.91, 16.896], [3.288, 8.557, 20.774], [9.514, 3.646, 17.148], [7.464, 4.383, 18.957], [8.505, 8.491, 17.249], [9.93, 8.64, 22.589], [6.015, 3.312, 19.975], [1.876, 1.562, 22.251], [3.057, 1.52, 20.588], [7.718, 3.561, 14.474], [4.933, 5.576, 19.74], [5.438, 6.288, 14.89], [4.106, 3.339, 20.74], [8.663, 1.378, 20.74], [0.558, 0.08, 18.636], [9.419, 6.586, 17.482], [6.787, 4.713, 21.485], [6.005, 10.445, 19.693], [1.439, 3.503, 16.468], [9.742, 6.99, 20.703], [7.189, 7.704, 22.516], [5.914, 6.577, 21.564], [1.977, 10.16, 17.239], [9.857, 10.132, 20.449], [1.481, 3.512, 20.451], [1.957, 8.608, 22.404], [6.811, 2.143, 21.235], [3.469, 7.962, 18.818], [0.603, 6.883, 22.164], [1.7, 6.772, 20.466], [2.082, 1.71, 18.68], [5.325, 7.108, 18.538], [2.277, 5.008, 18.59], [1.869, 4.988, 22.474], [3.628, 1.314, 17.124], [6.984, 7.064, 17.27], [9.418, 0.111, 17.248], [8.424, 1.964, 17.289], [4.713, 1.489, 19.046], [8.696, 5.2, 20.705], [9.896, 8.57, 15.612], [0.755, 3.426, 18.409], [7.468, 9.598, 15.718], [0.702, 6.587, 18.63], [3.0, 5.133, 20.765], [0.488, 3.345, 22.145], [4.839, 7.145, 12.899], [8.359, 8.5, 21.111], [9.872, 1.38, 22.432], [1.214, 8.536, 16.283], [10.208, 4.974, 19.242], [7.293, 1.499, 18.894], [7.356, 10.294, 21.108], [3.02, 4.883, 16.555], [9.893, 5.171, 22.485], [3.079, 1.02, 15.208], [5.373, 8.348, 20.327], [7.391, 6.849, 20.101], [0.174, 8.565, 18.273], [3.918, 6.724, 21.826], [4.284, 10.481, 21.012], [5.843, 4.529, 13.577], [7.363, 9.197, 18.761], [7.986, 5.202, 17.182], [3.454, 5.832, 14.765], [7.481, 5.488, 15.188], [0.664, 10.23, 22.038], [7.1, 3.316, 16.379], [9.256, 10.408, 15.163], [0.299, 2.581, 15.068], [2.949, 7.38, 13.48], [8.962, 4.86, 10.482], [10.226, 3.653, 11.145], [4.052, 3.196, 16.826], [1.637, 6.675, 16.787]]}, "structure_after_r2SCAN": {"cell_angstrom": [10.5, 10.5, 28.0], "elements": "O O Si Si Si O O O Si O O Si O O Si O Si O Si Si O O O O O Si O Si O O O O Si O Si Si O O Si O O O O Si O O O O O O Si O O Si O O O O O O Si O Si O Si Si O O O Si Si O O O O O O O Hf O O Hf O Hf O Hf Hf O Hf O Hf Hf O O Hf O O O Hf O O O O O O Hf O O Hf O O Hf O O Hf O Hf O Hf O Hf Hf Hf O Hf O Hf O O O Hf O O O O O O O O O Hf O O Hf O Mg Mg Mg Mg O O O", "tags": "11100011100110011011101000011110000000100010011110101111001111101011100022111121112122111221121122212221122111211111211112212211121212112211111211111111", "positions_angstrom": [[5.116, 8.64, 10.514], [0.197, 0.765, 10.212], [0.926, 6.706, 11.359], [5.177, 0.056, 7.15], [10.236, 8.836, 7.535], [8.065, 0.122, 8.849], [9.695, 3.943, 13.694], [2.166, 0.475, 12.621], [5.324, 1.258, 12.762], [1.141, 4.42, 7.929], [4.697, 5.555, 5.969], [0.3, 4.057, 12.482], [5.51, 0.203, 13.943], [2.021, 5.082, 5.564], [1.091, 3.98, 6.363], [1.888, 7.845, 11.795], [5.694, 9.814, 15.343], [6.965, 6.523, 7.112], [9.379, 10.324, 9.873], [4.794, 4.801, 9.766], [1.089, 6.252, 9.765], [5.476, 10.496, 8.713], [8.22, 6.818, 9.543], [4.266, 1.364, 6.75], [8.49, 2.088, 7.12], [3.159, 6.142, 6.095], [2.283, 10.496, 5.779], [4.695, 10.138, 10.142], [1.096, 5.489, 12.436], [2.353, 2.152, 10.716], [5.275, 6.162, 10.438], [9.384, 10.019, 6.74], [2.674, 8.983, 6.293], [4.204, 9.258, 6.87], [2.622, 1.268, 6.763], [8.585, 3.684, 6.776], [8.774, 4.814, 7.956], [2.877, 6.382, 7.682], [1.875, 0.836, 9.902], [6.706, 0.15, 6.543], [2.934, 7.616, 5.411], [1.292, 8.655, 7.124], [0.43, 0.604, 14.568], [8.154, 0.487, 7.271], [1.854, 2.555, 6.184], [8.689, 9.398, 11.029], [3.203, 4.695, 9.581], [4.044, 2.262, 12.823], [6.577, 2.358, 12.753], [9.471, 7.399, 7.343], [6.183, 3.875, 12.042], [7.084, 4.106, 6.185], [7.141, 7.497, 11.776], [2.528, 2.026, 12.325], [5.324, 0.584, 11.293], [5.033, 0.085, 16.618], [10.009, 3.853, 5.93], [5.543, 4.683, 8.333], [2.155, 9.028, 14.421], [9.766, 6.944, 11.445], [8.475, 7.77, 10.953], [5.204, 3.614, 10.777], [1.934, 0.147, 14.205], [2.164, 1.002, 8.322], [5.539, 7.4, 11.444], [2.068, 5.464, 8.745], [1.452, 3.0, 13.072], [3.061, 10.208, 10.144], [7.571, 4.452, 11.576], [8.352, 6.4, 7.975], [6.032, 5.204, 6.859], [10.206, 9.215, 9.116], [9.166, 3.37, 20.722], [1.66, 10.231, 20.103], [9.801, 1.912, 18.727], [8.616, 1.88, 14.99], [5.087, 8.325, 15.166], [4.655, 5.922, 16.757], [3.102, 8.631, 20.551], [9.375, 3.719, 16.907], [7.303, 4.436, 18.75], [8.346, 8.556, 17.041], [9.744, 8.714, 22.366], [5.822, 3.404, 19.778], [1.691, 1.636, 22.028], [2.872, 1.594, 20.365], [7.676, 3.639, 14.324], [4.76, 5.654, 19.536], [5.371, 6.357, 14.838], [3.92, 3.413, 20.518], [8.477, 1.451, 20.517], [0.391, 0.144, 18.421], [9.253, 6.679, 17.29], [6.601, 4.787, 21.262], [5.818, 10.517, 19.477], [1.317, 3.525, 16.266], [9.557, 7.064, 20.48], [7.003, 7.777, 22.293], [5.728, 6.651, 21.341], [1.794, 10.241, 17.007], [9.671, 10.206, 20.226], [1.295, 3.586, 20.228], [1.772, 8.682, 22.182], [6.612, 2.204, 21.002], [3.297, 8.014, 18.597], [0.417, 6.957, 21.941], [1.514, 6.846, 20.243], [1.905, 1.783, 18.465], [5.183, 7.19, 18.346], [2.098, 5.074, 18.364], [1.683, 5.061, 22.251], [3.454, 1.407, 16.939], [6.804, 7.117, 16.987], [9.257, 0.163, 17.036], [8.274, 2.016, 17.098], [4.528, 1.571, 18.836], [8.51, 5.274, 20.482], [9.739, 8.628, 15.39], [0.588, 3.497, 18.196], [7.305, 9.663, 15.546], [0.542, 6.648, 18.409], [2.814, 5.207, 20.542], [0.302, 3.419, 21.922], [4.811, 7.226, 12.84], [8.173, 8.574, 20.888], [9.686, 1.454, 22.21], [1.048, 8.592, 16.077], [10.023, 5.046, 19.011], [7.128, 1.547, 18.671], [7.17, 10.367, 20.886], [2.867, 4.936, 16.346], [9.707, 5.245, 22.263], [2.952, 1.076, 15.014], [5.187, 8.422, 20.104], [7.187, 6.925, 19.851], [0.036, 8.631, 18.05], [3.732, 6.797, 21.603], [4.098, 10.555, 20.789], [5.786, 4.591, 13.437], [7.196, 9.249, 18.544], [7.872, 5.265, 17.017], [3.389, 5.874, 14.591], [7.435, 5.554, 15.014], [0.478, 10.304, 21.816], [6.968, 3.37, 16.177], [9.114, 10.464, 14.954], [0.186, 2.602, 14.898], [2.918, 7.454, 13.38], [8.955, 4.906, 10.425], [10.289, 3.755, 11.022], [3.922, 3.262, 16.609], [1.468, 6.729, 16.55]]}, "run_times": ["melt and quench of 2 cells with the learned potential PET-MAD, 64 runs (152 atoms): 2,771 to 5,399 s each on 4 vCPUs (AMD EPYC, Intel Xeon).", "r²SCAN relaxation, 128 runs (152 atoms): 72 to 537 s each on 16 vCPUs (AMD EPYC, Intel Xeon).", "HSE06 single point, 4 runs (152 atoms): 340 to 747 s each on 16 vCPUs (AMD EPYC, Intel Xeon)."]}